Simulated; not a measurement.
{"formula": "Rb2PbP2O7", "space_group": "C2/c", "property": "spin–orbit splittings at the band edges", "method": {"name": "r²SCAN with spin–orbit coupling", "program": "dft", "known_error": "In our tests on 11 semiconductors with no atom heavier than tellurium, r²SCAN's split-off energies were typically 5% under the measured ones (in Carrier and Wei, arXiv:cond-mat/0403409), while its gaps are usually too narrow, and its spin splittings have had only one test against measurement (Sakano et al., arXiv:1205.3005)."}, "notes": ["The bands, and so the gap, were made self-consistent with spin–orbit coupling, with no atom moved.", "The crystal has an inversion, which with time reversal keeps every level twofold, so no band's spins are split.", "Coordinates of k are in the reciprocal axes of the conventional cell.", "The remaining notes are on the crystal's structure and ground state.", "The gap in r²SCAN is typically 20 to 30% too narrow, by our tests.", "With spin–orbit coupling a gap in r²SCAN is usually too narrow, so it needn't be nearer the real one than the gap without."], "caution": "The crystal's structure or ground state is in some doubt; see the notes after the results.", "structure": {"cell": {"a": 10.297, "b": 5.925, "c": 13.538, "beta": 107.43}, "sites": [["Rb", "8f", 0.1491, 0.2154, 0.6653], ["Pb", "4c", 0.25, 0.25, 0], ["P", "8f", 0.0239, 0.2762, 0.3633], ["O", "4e", 0, 0.1554, 0.25], ["O", "8f", 0.0987, 0.5029, 0.8615], ["O", "8f", 0.1054, 0.1013, 0.438], ["O", "8f", 0.1199, 0.3108, 0.1293]], "relaxed_in": "r²SCAN", "starting_structure": "a calculated one from the Open Quantum Materials Database"}, "values": {"r²SCAN_gap_without_the_coupling_eV": 4.9, "r²SCAN_gap_with_the_coupling_eV": 4.29, "valence_top_at": "zone-boundary point k = (1, 0, 0)", "conduction_bottom_at": "Γ", "valence_spin_splitting_meV": 0, "valence_spin_splitting_coefficient_α_eV_Å": 0, "conduction_spin_splitting_meV": 0, "conduction_spin_splitting_coefficient_α_eV_Å": 0}, "ground_state": {"method": "r²SCAN", "program": "dft", "energy_above_hull_meV_per_atom": 8, "magnetic_order": "none"}, "notes_on_the_results": {"notes": ["Without the coupling, neither edge is a threefold level that lies clear of the other bands, so no split-off energy is given.", "The remaining notes are on the crystal's structure and ground state.", "The crystal lies 8 meV per atom above another structure of this formula, one built by analogy with a form of Na₂PbP₂O₇, in space group P-1."]}, "run_times": {"this_property": ["r²SCAN+SOC single point with band energies (24 atoms, 30 k-points, with a search for the band edges over many further k-points): 53 s on 16 vCPUs (Intel Xeon)."]}}